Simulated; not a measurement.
{"formula": "Ti2Cr2AlC3", "space_group": "P6_3/mmc", "property": "Bader charges", "method": {"name": "r²SCAN, with Bader's analysis of the density", "program": "our DFT code", "known_error": "In our tests on over 100 crystals, our DFT code's and VASP's mean charges of an element differed by 0.01 e in the median, and by about 0.3 e at most, in perchlorates, where our DFT code's match a calculation with all the electrons."}, "notes": ["Sites are numbered by element in the order of the structure's list, and are given only where an element's atoms differ by 0.05 e or more.", "A Bader charge is not an oxidation state: in a salt it's usually smaller, and in an alloy it also counts how the atoms share the space.", "Our own script averages the atoms' charges, and gives any maximum of the density on a bond between two like atoms of a non-metal or metalloid to those atoms.", "Electrons between the atoms, as in an electride, count as an atom's unless the density has a maximum there.", "The remaining notes are on the crystal's structure and ground state.", "r²SCAN can give a metal moments that are too large, or that the real one lacks, and can choose the wrong order."], "caution": "The crystal's structure or ground state is in some doubt; see the notes after the results.", "structure": {"cell": {"a": 2.987, "c": 22.782}, "sites": [["Ti", "4f", "1/3", "2/3", 0.0544], ["Cr", "4e", 0, 0, 0.1567], ["Al", "2c", "1/3", "2/3", 0.25], ["C", "2a", 0, 0, 0], ["C", "4f", "1/3", "2/3", 0.6135]], "relaxed_in": "r²SCAN", "starting_structure": "a calculated one, made by putting other elements into a structure from the Materials Project or the Crystallography Open Database and relaxing it with the learned potential PET-OMat"}, "values": {"mean_charges_e": {"Ti": 1.75, "Cr": 0.77, "Al": 0.09, "C": -1.71}, "charges_of_unlike_sites_e": {"C1": -1.83, "C2": -1.66}, "mean_basin_volumes_Å3": {"Ti": 7.7, "Cr": 11.2, "Al": 16.1, "C": 11.4}}, "ground_state": {"method": "r²SCAN", "program": "our DFT code", "energy_above_hull_meV_per_atom": 0, "magnetic_order": "antiferromagnetic"}, "notes_on_the_results": {"notes": ["The remaining notes are on the crystal's structure and ground state.", "A non-collinear magnetic order, of which none was calculated, is likely to be lower.", "In its magnetic order, a distortion shifts atoms by up to 0.04 Å, which is averaged out in the structure that is given."]}, "run_times": {"this_property": ["Our DFT code, r²SCAN single point with Bader charges (64 atoms, 144 k-points, spin-polarised): 11 min on 16 vCPUs (AMD EPYC)."]}}